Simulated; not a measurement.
{"series": "HBr splitting across P–O in amorphous films", "what_changes": "the film", "about": "These values are gathered from the members' own records, and the series may have further members that aren't given here. A pair of members is compared in the methods that have both. The methods disagree on it if two put it in opposite orders, each by more than any stated margin, and it's otherwise too close to tell if one is within that margin. Signs are counted likewise. A percentage is null where the mean size is within the margin. Agreement between methods doesn't show that they're right.", "quantities": [{"quantity": "the lowest top over the free gas, in eV", "methods_and_checks": ["Plane-wave PAW DFT in VASP 6.6.1, at Γ, in periodic amorphous cells with no surface, which a learned potential quenched or annealed and DFT relaxed. The learned potential PET-MAD searched the bonds, and r²SCAN+rVV10 repeated a few. The other methods are single points at its structures. A molecule H–Y splits across a bond M–X, to give M–Y and X–H. It reacts, with no second one to help it, and energies have no zero-point term. A top is a path's highest saddle, and its barrier counts from the lowest minimum found before it, inside the film. A lowest value is among the few bonds that DFT repeated, and a typical one is a mean over about three near the potential's median. Energies over the free gas include the strain of making room in a cell of fixed volume, which a surface would spare, and which can outweigh the bonds' own energies in a dense film or for a large molecule. At a metal, Y usually ends among several cations, of which M is only one and needn't be the nearest, so a film's different bonds can give much the same products. In a silicate X may have no second Si, so that the reaction there cuts no bridge between two Si. These reactions missed our thin check against measurements: the lowest energies of reaction were about 1.1 eV (530%) too low, the measured ones lay between our lowest and typical ones, and one of three orders was wrong. In small molecules all four functionals put such tops about 0.2 eV (15%) under CCSD(T)'s, so their agreement doesn't bound the error. A typical value is also unsure by about 0.2 eV (11 to 27%), from the choice of bonds. In films with a metal, a harder search moved values by up to 0.4 eV (about half their size), and a large molecule's typical ones by far more."], "members": [{"member": "borophosphosilicate glass with three B and two P to 14 Si", "note": "With the gas taken from the path's start, the film relaxes to a form 0.14 eV over its first, so energies over the bare film may be too high by as much, and the barrier off by as much. The path's stretches weren't all joined by saddles' own descents, so it may have a further hump.", "r²SCAN+rVV10": 0.63, "r²SCAN": 0.96, "rev-vdW-DF2": 0.63, "PBE0-D3(BJ)": 0.56}, {"member": "phosphosilicate glass with one P to eight Si", "r²SCAN+rVV10": 1.24, "r²SCAN": 1.56, "rev-vdW-DF2": 1.15, "PBE0-D3(BJ)": 1.25}], "agreement": {"margin": 0.1, "all methods": {"on_each_member's_sign": {"agree": 2, "disagree": 0}, "on_each_pair's_order": {"agree": 1, "disagree": 0}}, "r²SCAN against r²SCAN+rVV10": {"on_each_member's_sign": {"agree": 2, "disagree": 0}, "on_each_pair's_order": {"agree": 1, "disagree": 0}, "mean_difference": 0.325, "mean_absolute_difference_as_percent_of_the_mean_size": 34.8, "mean_absolute_difference_in_changes_between_members_as_percent_of_their_mean_size": 1.6}, "rev-vdW-DF2 against r²SCAN+rVV10": {"on_each_member's_sign": {"agree": 2, "disagree": 0}, "on_each_pair's_order": {"agree": 1, "disagree": 0}, "mean_difference": -0.045, "mean_absolute_difference_as_percent_of_the_mean_size": 4.8, "mean_absolute_difference_in_changes_between_members_as_percent_of_their_mean_size": 14.8}, "PBE0-D3(BJ) against r²SCAN+rVV10": {"on_each_member's_sign": {"agree": 2, "disagree": 0}, "on_each_pair's_order": {"agree": 1, "disagree": 0}, "mean_difference": -0.03, "mean_absolute_difference_as_percent_of_the_mean_size": 4.3, "mean_absolute_difference_in_changes_between_members_as_percent_of_their_mean_size": 13.1}}}, {"quantity": "the barrier at the bond with the lowest top, in eV", "methods_and_checks": ["Plane-wave PAW DFT in VASP 6.6.1, at Γ, in periodic amorphous cells with no surface, which a learned potential quenched or annealed and DFT relaxed. The learned potential PET-MAD searched the bonds, and r²SCAN+rVV10 repeated a few. The other methods are single points at its structures. A molecule H–Y splits across a bond M–X, to give M–Y and X–H. It reacts, with no second one to help it, and energies have no zero-point term. A top is a path's highest saddle, and its barrier counts from the lowest minimum found before it, inside the film. A lowest value is among the few bonds that DFT repeated, and a typical one is a mean over about three near the potential's median. Energies over the free gas include the strain of making room in a cell of fixed volume, which a surface would spare, and which can outweigh the bonds' own energies in a dense film or for a large molecule. At a metal, Y usually ends among several cations, of which M is only one and needn't be the nearest, so a film's different bonds can give much the same products. In a silicate X may have no second Si, so that the reaction there cuts no bridge between two Si. These reactions missed our thin check against measurements: the lowest energies of reaction were about 1.1 eV (530%) too low, the measured ones lay between our lowest and typical ones, and one of three orders was wrong. In small molecules all four functionals put such tops about 0.2 eV (15%) under CCSD(T)'s, so their agreement doesn't bound the error. A typical value is also unsure by about 0.2 eV (11 to 27%), from the choice of bonds. In films with a metal, a harder search moved values by up to 0.4 eV (about half their size), and a large molecule's typical ones by far more."], "members": [{"member": "borophosphosilicate glass with three B and two P to 14 Si", "note": "It counts from a minimum at which the reaction has already begun. With the gas taken from the path's start, the film relaxes to a form 0.14 eV over its first, so energies over the bare film may be too high by as much, and the barrier off by as much. The path's stretches weren't all joined by saddles' own descents, so it may have a further hump.", "r²SCAN+rVV10": 1.0, "r²SCAN": 1.0, "rev-vdW-DF2": 0.76, "PBE0-D3(BJ)": 0.93}, {"member": "phosphosilicate glass with one P to eight Si", "r²SCAN+rVV10": 1.57, "r²SCAN": 1.58, "rev-vdW-DF2": 1.39, "PBE0-D3(BJ)": 1.59}], "agreement": {"margin": 0.1, "all methods": {"on_each_member's_sign": {"agree": 2, "disagree": 0}, "on_each_pair's_order": {"agree": 1, "disagree": 0}}, "r²SCAN against r²SCAN+rVV10": {"on_each_member's_sign": {"agree": 2, "disagree": 0}, "on_each_pair's_order": {"agree": 1, "disagree": 0}, "mean_difference": 0.005, "mean_absolute_difference_as_percent_of_the_mean_size": 0.4, "mean_absolute_difference_in_changes_between_members_as_percent_of_their_mean_size": 1.8}, "rev-vdW-DF2 against r²SCAN+rVV10": {"on_each_member's_sign": {"agree": 2, "disagree": 0}, "on_each_pair's_order": {"agree": 1, "disagree": 0}, "mean_difference": -0.21, "mean_absolute_difference_as_percent_of_the_mean_size": 16.3, "mean_absolute_difference_in_changes_between_members_as_percent_of_their_mean_size": 10.5}, "PBE0-D3(BJ) against r²SCAN+rVV10": {"on_each_member's_sign": {"agree": 2, "disagree": 0}, "on_each_pair's_order": {"agree": 1, "disagree": 0}, "mean_difference": -0.025, "mean_absolute_difference_as_percent_of_the_mean_size": 3.5, "mean_absolute_difference_in_changes_between_members_as_percent_of_their_mean_size": 15.8}}}, {"quantity": "the lowest energy of reaction, in eV", "methods_and_checks": ["Plane-wave PAW DFT in VASP 6.6.1, at Γ, in periodic amorphous cells with no surface, which a learned potential quenched or annealed and DFT relaxed. The learned potential PET-MAD searched the bonds, and r²SCAN+rVV10 repeated a few. The other methods are single points at its structures. A molecule H–Y splits across a bond M–X, to give M–Y and X–H. It reacts, with no second one to help it, and energies have no zero-point term. A top is a path's highest saddle, and its barrier counts from the lowest minimum found before it, inside the film. A lowest value is among the few bonds that DFT repeated, and a typical one is a mean over about three near the potential's median. Energies over the free gas include the strain of making room in a cell of fixed volume, which a surface would spare, and which can outweigh the bonds' own energies in a dense film or for a large molecule. At a metal, Y usually ends among several cations, of which M is only one and needn't be the nearest, so a film's different bonds can give much the same products. In a silicate X may have no second Si, so that the reaction there cuts no bridge between two Si. These reactions missed our thin check against measurements: the lowest energies of reaction were about 1.1 eV (530%) too low, the measured ones lay between our lowest and typical ones, and one of three orders was wrong. In small molecules all four functionals put such tops about 0.2 eV (15%) under CCSD(T)'s, so their agreement doesn't bound the error. A typical value is also unsure by about 0.2 eV (11 to 27%), from the choice of bonds. In films with a metal, a harder search moved values by up to 0.4 eV (about half their size), and a large molecule's typical ones by far more."], "members": [{"member": "borophosphosilicate glass with three B and two P to 14 Si", "r²SCAN+rVV10": -0.06, "r²SCAN": 0.23, "rev-vdW-DF2": 0.0, "PBE0-D3(BJ)": -0.11}, {"member": "phosphosilicate glass with one P to eight Si", "r²SCAN+rVV10": -0.21, "r²SCAN": 0.09, "rev-vdW-DF2": -0.21, "PBE0-D3(BJ)": -0.23}], "agreement": {"margin": 0.1, "all methods": {"on_each_member's_sign": {"agree": 0, "disagree": 1, "too_close_to_tell": 1}, "on_each_pair's_order": {"agree": 1, "disagree": 0}}, "r²SCAN against r²SCAN+rVV10": {"on_each_member's_sign": {"agree": 0, "disagree": 0, "too_close_to_tell": 2}, "on_each_pair's_order": {"agree": 1, "disagree": 0}, "mean_difference": 0.295, "mean_absolute_difference_as_percent_of_the_mean_size": 218.5, "mean_absolute_difference_in_changes_between_members_as_percent_of_their_mean_size": 6.7}, "rev-vdW-DF2 against r²SCAN+rVV10": {"on_each_member's_sign": {"agree": 1, "disagree": 0, "too_close_to_tell": 1}, "on_each_pair's_order": {"agree": 1, "disagree": 0}, "mean_difference": 0.03, "mean_absolute_difference_as_percent_of_the_mean_size": 22.2, "mean_absolute_difference_in_changes_between_members_as_percent_of_their_mean_size": 40.0}, "PBE0-D3(BJ) against r²SCAN+rVV10": {"on_each_member's_sign": {"agree": 1, "disagree": 0, "too_close_to_tell": 1}, "on_each_pair's_order": {"agree": 1, "disagree": 0}, "mean_difference": -0.035, "mean_absolute_difference_as_percent_of_the_mean_size": 25.9, "mean_absolute_difference_in_changes_between_members_as_percent_of_their_mean_size": 20.0}}}, {"quantity": "a typical top over the free gas, in eV", "methods_and_checks": ["Plane-wave PAW DFT in VASP 6.6.1, at Γ, in periodic amorphous cells with no surface, which a learned potential quenched or annealed and DFT relaxed. The learned potential PET-MAD searched the bonds, and r²SCAN+rVV10 repeated a few. The other methods are single points at its structures. A molecule H–Y splits across a bond M–X, to give M–Y and X–H. It reacts, with no second one to help it, and energies have no zero-point term. A top is a path's highest saddle, and its barrier counts from the lowest minimum found before it, inside the film. A lowest value is among the few bonds that DFT repeated, and a typical one is a mean over about three near the potential's median. Energies over the free gas include the strain of making room in a cell of fixed volume, which a surface would spare, and which can outweigh the bonds' own energies in a dense film or for a large molecule. At a metal, Y usually ends among several cations, of which M is only one and needn't be the nearest, so a film's different bonds can give much the same products. In a silicate X may have no second Si, so that the reaction there cuts no bridge between two Si. These reactions missed our thin check against measurements: the lowest energies of reaction were about 1.1 eV (530%) too low, the measured ones lay between our lowest and typical ones, and one of three orders was wrong. In small molecules all four functionals put such tops about 0.2 eV (15%) under CCSD(T)'s, so their agreement doesn't bound the error. A typical value is also unsure by about 0.2 eV (11 to 27%), from the choice of bonds. In films with a metal, a harder search moved values by up to 0.4 eV (about half their size), and a large molecule's typical ones by far more."], "members": [{"member": "borophosphosilicate glass with three B and two P to 14 Si", "note": "It's over 3 bonds.", "r²SCAN+rVV10": 1.87, "r²SCAN": 2.22, "rev-vdW-DF2": 1.78, "PBE0-D3(BJ)": 1.94}, {"member": "phosphosilicate glass with one P to eight Si", "note": "It's over 3 bonds. A doubt at one of them: The path's stretches weren't all joined by saddles' own descents, so it may have a further hump. A doubt at one of them: The path's stretches weren't all joined by saddles' own descents, so it may have a further hump.", "r²SCAN+rVV10": 2.02, "r²SCAN": 2.37, "rev-vdW-DF2": 1.98, "PBE0-D3(BJ)": 2.06}], "agreement": {"margin": 0.1, "all methods": {"on_each_member's_sign": {"agree": 2, "disagree": 0}, "on_each_pair's_order": {"agree": 1, "disagree": 0}}, "r²SCAN against r²SCAN+rVV10": {"on_each_member's_sign": {"agree": 2, "disagree": 0}, "on_each_pair's_order": {"agree": 1, "disagree": 0}, "mean_difference": 0.35, "mean_absolute_difference_as_percent_of_the_mean_size": 18.0, "mean_absolute_difference_in_changes_between_members_as_percent_of_their_mean_size": 0.0}, "rev-vdW-DF2 against r²SCAN+rVV10": {"on_each_member's_sign": {"agree": 2, "disagree": 0}, "on_each_pair's_order": {"agree": 1, "disagree": 0}, "mean_difference": -0.065, "mean_absolute_difference_as_percent_of_the_mean_size": 3.3, "mean_absolute_difference_in_changes_between_members_as_percent_of_their_mean_size": 33.3}, "PBE0-D3(BJ) against r²SCAN+rVV10": {"on_each_member's_sign": {"agree": 2, "disagree": 0}, "on_each_pair's_order": {"agree": 1, "disagree": 0}, "mean_difference": 0.055, "mean_absolute_difference_as_percent_of_the_mean_size": 2.8, "mean_absolute_difference_in_changes_between_members_as_percent_of_their_mean_size": 20.0}}}, {"quantity": "a typical barrier, in eV", "methods_and_checks": ["Plane-wave PAW DFT in VASP 6.6.1, at Γ, in periodic amorphous cells with no surface, which a learned potential quenched or annealed and DFT relaxed. The learned potential PET-MAD searched the bonds, and r²SCAN+rVV10 repeated a few. The other methods are single points at its structures. A molecule H–Y splits across a bond M–X, to give M–Y and X–H. It reacts, with no second one to help it, and energies have no zero-point term. A top is a path's highest saddle, and its barrier counts from the lowest minimum found before it, inside the film. A lowest value is among the few bonds that DFT repeated, and a typical one is a mean over about three near the potential's median. Energies over the free gas include the strain of making room in a cell of fixed volume, which a surface would spare, and which can outweigh the bonds' own energies in a dense film or for a large molecule. At a metal, Y usually ends among several cations, of which M is only one and needn't be the nearest, so a film's different bonds can give much the same products. In a silicate X may have no second Si, so that the reaction there cuts no bridge between two Si. These reactions missed our thin check against measurements: the lowest energies of reaction were about 1.1 eV (530%) too low, the measured ones lay between our lowest and typical ones, and one of three orders was wrong. In small molecules all four functionals put such tops about 0.2 eV (15%) under CCSD(T)'s, so their agreement doesn't bound the error. A typical value is also unsure by about 0.2 eV (11 to 27%), from the choice of bonds. In films with a metal, a harder search moved values by up to 0.4 eV (about half their size), and a large molecule's typical ones by far more."], "members": [{"member": "borophosphosilicate glass with three B and two P to 14 Si", "note": "It's over 3 bonds.", "r²SCAN+rVV10": 2.09, "r²SCAN": 2.11, "rev-vdW-DF2": 1.9, "PBE0-D3(BJ)": 2.15}, {"member": "phosphosilicate glass with one P to eight Si", "note": "It's over 3 bonds. A doubt at one of them: The path's stretches weren't all joined by saddles' own descents, so it may have a further hump. A doubt at one of them: The path's stretches weren't all joined by saddles' own descents, so it may have a further hump.", "r²SCAN+rVV10": 2.42, "r²SCAN": 2.45, "rev-vdW-DF2": 2.33, "PBE0-D3(BJ)": 2.46}], "agreement": {"margin": 0.1, "all methods": {"on_each_member's_sign": {"agree": 2, "disagree": 0}, "on_each_pair's_order": {"agree": 1, "disagree": 0}}, "r²SCAN against r²SCAN+rVV10": {"on_each_member's_sign": {"agree": 2, "disagree": 0}, "on_each_pair's_order": {"agree": 1, "disagree": 0}, "mean_difference": 0.025, "mean_absolute_difference_as_percent_of_the_mean_size": 1.1, "mean_absolute_difference_in_changes_between_members_as_percent_of_their_mean_size": 3.0}, "rev-vdW-DF2 against r²SCAN+rVV10": {"on_each_member's_sign": {"agree": 2, "disagree": 0}, "on_each_pair's_order": {"agree": 1, "disagree": 0}, "mean_difference": -0.14, "mean_absolute_difference_as_percent_of_the_mean_size": 6.2, "mean_absolute_difference_in_changes_between_members_as_percent_of_their_mean_size": 30.3}, "PBE0-D3(BJ) against r²SCAN+rVV10": {"on_each_member's_sign": {"agree": 2, "disagree": 0}, "on_each_pair's_order": {"agree": 1, "disagree": 0}, "mean_difference": 0.05, "mean_absolute_difference_as_percent_of_the_mean_size": 2.2, "mean_absolute_difference_in_changes_between_members_as_percent_of_their_mean_size": 6.1}}}, {"quantity": "a typical energy of reaction, in eV", "methods_and_checks": ["Plane-wave PAW DFT in VASP 6.6.1, at Γ, in periodic amorphous cells with no surface, which a learned potential quenched or annealed and DFT relaxed. The learned potential PET-MAD searched the bonds, and r²SCAN+rVV10 repeated a few. The other methods are single points at its structures. A molecule H–Y splits across a bond M–X, to give M–Y and X–H. It reacts, with no second one to help it, and energies have no zero-point term. A top is a path's highest saddle, and its barrier counts from the lowest minimum found before it, inside the film. A lowest value is among the few bonds that DFT repeated, and a typical one is a mean over about three near the potential's median. Energies over the free gas include the strain of making room in a cell of fixed volume, which a surface would spare, and which can outweigh the bonds' own energies in a dense film or for a large molecule. At a metal, Y usually ends among several cations, of which M is only one and needn't be the nearest, so a film's different bonds can give much the same products. In a silicate X may have no second Si, so that the reaction there cuts no bridge between two Si. These reactions missed our thin check against measurements: the lowest energies of reaction were about 1.1 eV (530%) too low, the measured ones lay between our lowest and typical ones, and one of three orders was wrong. In small molecules all four functionals put such tops about 0.2 eV (15%) under CCSD(T)'s, so their agreement doesn't bound the error. A typical value is also unsure by about 0.2 eV (11 to 27%), from the choice of bonds. In films with a metal, a harder search moved values by up to 0.4 eV (about half their size), and a large molecule's typical ones by far more."], "members": [{"member": "borophosphosilicate glass with three B and two P to 14 Si", "note": "It's over 3 bonds. A doubt at one of them: The film itself may have settled lower in the products, which DFT couldn't measure.", "r²SCAN+rVV10": 0.29, "r²SCAN": 0.62, "rev-vdW-DF2": 0.3, "PBE0-D3(BJ)": 0.3}, {"member": "phosphosilicate glass with one P to eight Si", "note": "It's over 3 bonds.", "r²SCAN+rVV10": 0.78, "r²SCAN": 1.12, "rev-vdW-DF2": 0.73, "PBE0-D3(BJ)": 0.79}], "agreement": {"margin": 0.1, "all methods": {"on_each_member's_sign": {"agree": 2, "disagree": 0}, "on_each_pair's_order": {"agree": 1, "disagree": 0}}, "r²SCAN against r²SCAN+rVV10": {"on_each_member's_sign": {"agree": 2, "disagree": 0}, "on_each_pair's_order": {"agree": 1, "disagree": 0}, "mean_difference": 0.335, "mean_absolute_difference_as_percent_of_the_mean_size": 62.6, "mean_absolute_difference_in_changes_between_members_as_percent_of_their_mean_size": 2.0}, "rev-vdW-DF2 against r²SCAN+rVV10": {"on_each_member's_sign": {"agree": 2, "disagree": 0}, "on_each_pair's_order": {"agree": 1, "disagree": 0}, "mean_difference": -0.02, "mean_absolute_difference_as_percent_of_the_mean_size": 5.6, "mean_absolute_difference_in_changes_between_members_as_percent_of_their_mean_size": 12.2}, "PBE0-D3(BJ) against r²SCAN+rVV10": {"on_each_member's_sign": {"agree": 2, "disagree": 0}, "on_each_pair's_order": {"agree": 1, "disagree": 0}, "mean_difference": 0.01, "mean_absolute_difference_as_percent_of_the_mean_size": 1.9, "mean_absolute_difference_in_changes_between_members_as_percent_of_their_mean_size": 0.0}}}]}